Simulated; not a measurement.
{"formula": "MnP2O6", "space_group": "C2/c", "property": "band gap and magnetic moments under pressure", "method": {"name": "r²SCAN+U (U = 1.7 eV on Mn), from cells of slightly less and more volume with the shape and atoms relaxed, at 0 K", "program": "dft", "known_error": "In our tests of r²SCAN on nine mostly stiff crystals without moments, the gap's dE/d ln V was on average 1.0 eV from the measured one and its dE/dP 7 meV per GPa, though a soft crystal's error per GPa can be many times that, and those tests say nothing of a magnet's slopes."}, "notes": ["The remaining notes are on the crystal's structure and ground state.", "A crystal with this formula and space group has been made, but this one began from another, predicted structure, and needn't have the same arrangement of atoms.", "In our tests on oxides of divalent Mn or Ni, the gap in r²SCAN with a U was mostly too narrow, by up to 1.8 eV.", "r²SCAN+U can choose the wrong magnetic order, or give one to a crystal that really has none."], "caution": "Some of these results are doubtful; see the notes after them.", "structure": {"cell": {"a": 10.005, "b": 9.15, "c": 4.985, "beta": 106.95}, "sites": [["Mn", "4e", 0, 0.122, 0.25], ["P", "8f", 0.2146, 0.4128, 0.2371], ["O", "8f", 0.1293, 0.0707, 0.6691], ["O", "8f", 0.1508, 0.4964, 0.4551], ["O", "8f", 0.1531, 0.2643, 0.1956]], "relaxed_in": "r²SCAN+U (U = 1.7 eV on Mn)", "starting_structure": "a calculated one from the Alexandria database"}, "values": {"gap_slope_with_pressure_meV_per_GPa": null, "gap_slope_with_log_volume_eV": null, "least_direct_gap_slope_with_log_volume_eV": 0.44, "log_moment_slope_with_log_volume": 0.02, "hydrostatic_bulk_modulus_GPa": 75.4}, "ground_state": {"method": "r²SCAN+U", "program": "dft", "energy_above_hull_meV_per_atom": 0, "band_gap_eV": 4.67, "magnetic_order": "antiferromagnetic"}, "notes_on_the_results": {"notes": ["With 2% less and more volume (steps of 0.02 in ln V), and the shape and atoms relaxed, in the same magnetic order, the pressure changes by +1.60 and −1.41 GPa, which is a bulk modulus of 75.4 GPa. Each 1% of volume changes a by 0.30%, b by 0.45% and c by 0.20%, and the angles too.", "The r²SCAN+U gap changes by −24 meV when squeezed and by +9 meV when stretched. Those make no single slope, as the top of the valence bands moves to another k-point when stretched. The squeezed side alone gives a dE/d ln V of 1.18 eV and the stretched side 0.44, and neither counts as a result.", "The least direct gap changes by −11 meV when squeezed and by +6 meV when stretched, so its dE/d ln V is 0.44 eV and its dE/dP is −5.9 meV per GPa. The two sides differ, so that slope is rough.", "The integral of the spin density's size, which is 0.55 μB per atom, changes by −0.05% when squeezed and by +0.04% when stretched, so d ln m/d ln V is 0.02.", "A slope of under 1 eV in the volume is within the method's error, so even its sign is unsure."]}, "run_times": {"this_property": ["r²SCAN+U relaxation in a fixed cell, 9 runs (36 atoms, 96 k-points, spin-polarised): from 33 s (2 steps) to 77 s (7 steps) on 16 vCPUs (AMD EPYC), summing to 8.5 min.", "r²SCAN+U single point with band energies, 3 runs (36 atoms, 96 k-points, spin-polarised): from 41 s (bands at 57 k-points) to 45 s (bands at 58 k-points) on 16 vCPUs (AMD EPYC), summing to 2.1 min.", "Together these used 2.8 vCPU-hours."]}}